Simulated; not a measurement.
{"formula": "RbCoF3", "space_group": "Pm-3m", "property": "the optical frequencies, with the atoms that move in each", "method": {"name": "lattice dynamics at Γ, starting from the crystal as relaxed in PBE+D3", "program": "our DFT code", "run_in": "PBE+D3", "as_run": ["Our DFT code calculated the vibrations at Γ by perturbation theory in PBE+D3, for the relaxed crystal, in its magnetic order and averaged over that order's domains."], "in_general": "The harmonic frequencies at the zone centre of the primitive cell are calculated in the ground state's own method and magnetic order, for a metal or an insulator. They leave out the longitudinal shift, anharmonicity and the rest of the zone, so they can't show that a crystal is stable. Against 15 or more crystals' measurements, r²SCAN's and HSE06's highest frequency was typically 2 or 3% off, more if soft. Our DFT code gives the force constants, or VASP the forces on displaced atoms, from which our own scripts take them. The scripts impose the crystal's symmetry and the acoustic sum rule, and find the modes."}, "notes": ["Our DFT code calculated the vibrations at Γ by perturbation theory in PBE+D3, for the relaxed crystal, in its magnetic order and averaged over that order's domains."], "values": {"lowest_optical_vibration_at_Γ_in_cm⁻¹": 118, "highest_vibration_at_Γ_without_the_longitudinal_shift_in_cm⁻¹": 350}, "structure": {"cell": {"a": 4.145}, "sites": [["Rb", "1a", 0, 0, 0], ["Co", "1b", 0.5, 0.5, 0.5], ["F", "3c", 0, 0.5, 0.5]], "relaxed_in": "PBE+D3", "starting_structure": "a calculated one from the Materials Cloud three-dimensional crystals database, as copied in the data set Massive Atomic Diversity"}, "notes_on_the_results": {"notes": ["Optical vibrations at Γ in cm⁻¹, each with the element that has the largest share of its kinetic energy: 118 (×3, 57% Rb), 186 (×3, 100% F), 216 (×3, 68% F), 350 (×3, 89% F). In a polar crystal these are the transverse frequencies.", "Each element's frequency in cm⁻¹, if one of its atoms moved in every primitive cell, all in step, with the other atoms held, as a root mean square over sites and directions: Rb 92, Co 180 and F 243. The root mean square of all the frequencies at Γ, with the three acoustic ones as zero, is 209 cm⁻¹."]}, "run_times": {"this_calculation": ["Our DFT code, PBE+D3 DFPT Γ-point phonons with their ground state (10 atoms, 320 k-points, spin-polarised): 97 s on 16 vCPUs (AMD EPYC)."]}}